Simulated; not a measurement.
{"material": "amorphous Si₆₇N₂₃H₁₀ at 2.348 g/cm³", "nominal_atomic_percent": {"H": 10.0, "N": 23.0, "Si": 67.0}, "how_its_cells_were_made": "Learned potentials (NEPs) cooled 6 melts of about 109 atoms (starting temperature 3100 to 3500 K) at 6.8 to 29 K/ps, at the stated density. Of several coolings of each, the amorphous one of lowest energy was annealed by the learned potential PET-MAD. The amorphous ones were 6 from NEP89. VASP, in r²SCAN+rVV10 without spin, then relaxed each glass's atoms at 0 K. Springs hindered gas molecules from forming while it was hot. The density is an input. So fast a quench leaves far more dangling bonds than a real film has, and the composition may really crystallise or unmix.", "cell": "Number 4 of 6. One cell's values scatter about the glass's.", "atoms_in_the_cell": {"H": 11, "N": 25, "Si": 73}, "structure": {"method": "A learned potential's quench, last relaxed in r²SCAN+rVV10 by our DFT code.", "cubic_cell_side_angstrom": 11.948, "positions_angstrom": {"H": [[2.18, 2.13, 8.17], [1.61, 3.6, 6.73], [1.86, 10.0, 2.34], [11.8, 9.08, 9.11], [1.59, 0.22, 6.93], [4.47, 6.47, 9.09], [1.97, 6.96, 2.81], [2.64, 0.42, 2.3], [1.34, 3.52, 3.92], [11.56, 5.12, 8.89], [0.3, 7.66, 7.12]], "N": [[1.52, 1.08, 10.51], [10.77, 9.89, 1.93], [6.3, 5.25, 6.6], [1.27, 3.79, 10.39], [11.31, 7.26, 1.22], [10.88, 4.64, 0.49], [2.97, 5.39, 5.44], [0.53, 11.67, 0.86], [2.61, 8.19, 9.66], [1.04, 9.11, 0.01], [2.92, 11.13, 8.96], [0.76, 6.52, 10.82], [4.08, 1.7, 9.77], [2.11, 5.62, 8.32], [3.14, 7.27, 0.43], [3.85, 5.16, 2.52], [4.13, 0.9, 7.12], [1.51, 5.13, 1.03], [3.34, 10.33, 6.29], [3.42, 7.59, 7.0], [11.13, 1.7, 10.85], [4.11, 3.72, 7.55], [10.25, 9.42, 11.25], [3.71, 3.45, 0.18], [0.87, 2.54, 0.9]], "Si": [[4.84, 4.24, 1.37], [9.52, 10.74, 6.55], [9.39, 3.42, 7.89], [9.41, 1.79, 11.04], [0.93, 5.28, 9.57], [11.1, 1.83, 5.34], [2.66, 6.18, 1.75], [8.62, 9.29, 8.24], [0.08, 5.91, 0.39], [8.05, 1.84, 3.38], [10.57, 9.77, 9.56], [6.08, 11.14, 4.73], [6.08, 5.78, 11.76], [2.79, 7.15, 5.45], [3.16, 6.96, 8.56], [5.41, 1.14, 5.97], [7.35, 10.17, 2.93], [0.5, 2.31, 9.77], [11.25, 1.95, 7.75], [5.77, 2.24, 2.52], [4.29, 9.08, 7.1], [10.26, 6.97, 2.67], [6.95, 6.7, 3.5], [0.17, 11.92, 4.27], [3.65, 9.58, 9.27], [2.67, 4.6, 6.99], [11.31, 3.24, 1.53], [5.67, 0.8, 0.69], [3.03, 0.36, 10.24], [8.08, 7.9, 5.25], [4.3, 8.44, 4.1], [0.49, 1.13, 11.88], [0.43, 7.74, 5.63], [4.12, 2.2, 4.23], [6.29, 4.14, 10.08], [8.52, 9.54, 11.66], [6.08, 9.02, 5.69], [8.61, 3.83, 10.2], [1.9, 7.8, 11.19], [10.28, 11.86, 8.46], [9.49, 4.91, 6.03], [7.74, 11.45, 1.05], [11.21, 11.57, 2.06], [9.52, 1.32, 1.49], [2.92, 11.62, 7.3], [8.11, 7.09, 11.34], [8.5, 5.44, 2.35], [3.67, 2.18, 8.18], [6.17, 4.95, 4.85], [11.8, 3.71, 3.91], [5.21, 9.68, 10.9], [11.15, 9.82, 5.08], [1.94, 3.69, 0.12], [8.16, 0.57, 9.34], [4.85, 2.51, 11.07], [8.82, 0.96, 5.51], [5.8, 4.07, 7.75], [9.73, 9.2, 3.25], [4.85, 7.71, 0.24], [3.75, 10.61, 4.59], [8.16, 7.15, 8.92], [7.75, 6.24, 6.86], [11.16, 5.93, 4.67], [8.26, 4.0, 4.21], [3.94, 4.56, 4.21], [7.45, 1.96, 7.37], [5.8, 8.34, 2.36], [3.91, 11.24, 0.16], [7.29, 10.37, 9.87], [11.33, 8.91, 0.58], [9.21, 5.11, 0.14], [1.77, 10.42, 0.91], [2.49, 0.45, 3.78]]}}, "density": {"method": "It's an input.", "g_per_cm3": 2.35}, "pressure": {"method": "The static pressure at that density, in r²SCAN+rVV10 by our DFT code.", "known_error": "It was within 1.5 GPa of VASP's in 19 films. It depends on the quench, and isn't a prediction of a deposited film's stress.", "gpa": -2.4}, "thermal_conductivity": {"method": "Calculated by the harmonic theory of Allen and Feldman, in r²SCAN+rVV10 without spin, by our plane-wave PAW DFT code. That relaxed the cell's atoms again at its volume, to 0.003 eV/Å, and found its force constants by perturbation theory, at 500 eV and the k-point (¼, ¼, ¼). They were interpolated to 4×4×4 wavevectors. The long-ranged forces of the Born charges are left out in this cell, where the filled and empty levels at that k-point, which may be a defect's, lie within 0.5 eV, and the levels there are smeared by 0.05 eV. A mode's diffusivity sums its couplings to the others by the heat flux, and we gave that sum's delta function a Gaussian's standard deviation of 1.2 meV, which is four spacings of the lower half of the modes. The modes have Bose–Einstein statistics, and the structure is frozen at every temperature. Anharmonicity, the long free paths of sound waves, any electrons' heat and a film's interfaces are left out.", "known_error": "It failed its check, and can read far too low. For 17 films of silicon nitride, silicon and carbon at room temperature, it gave a median 0.7 of the measured value, and 0.4 to 1.0 for eight in ten. It told them apart no better than one constant does. Hydrogenated silicon came out at a third of the measured value, and a bulk diamond-like carbon at under a tenth. Three carbon films read 0.8 to 1.5 at room temperature, and 0.4 to 0.9 at 100 K.", "cautions": ["Some of these results are doubtful; see the notes after them."], "at_300_k_w_per_m_k": 0.728, "along_x_y_and_z_at_300_k_w_per_m_k": [0.596, 0.865, 0.723], "by_temperature_w_per_m_k": {"100 K": 0.403, "150 K": 0.55, "200 K": 0.638, "250 K": 0.692, "300 K": 0.728, "400 K": 0.77, "500 K": 0.792, "600 K": 0.805}, "notes_on_the_results": {"cautions": ["In this cell, halving or doubling the Gaussian changes the value at 100 K by 17%."]}}, "run_times": ["r²SCAN+rVV10 relaxation, perturbation theory and Allen–Feldman sums in our DFT code (109 atoms): 673 s on 16 vCPUs (AMD EPYC)."]}